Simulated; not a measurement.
{"formula": "Ag2NiGaF7", "space_group": "Imma", "property": "surface energy and band edges", "of": {"face": "(1 0 1)", "terminations": ["2 F, with 2 F at 0.52 Å and AgNiGa2 at 1.15 Å beneath it as cut", "2 F, with F at 0.49 Å beneath it as cut"]}, "method": {"name": "r²SCAN+U (U = 2.4 eV on Ni) on a slab", "program": "dft"}, "notes": ["The cut breaks 11.1 Ag–F (2.37 to 2.60 Å), 3.7 Ga–F (1.88 Å) and 1.9 Ni–F (1.98 Å) bonds per nm², besides 7.4 Ag–F (2.87 Å) contacts, for the two new faces together.", "The slab's two sides differ, so its energy and stress are their means, and any pair of numbers is in the order of the terminations.", "With a U, the d or f electrons at a face may have several states, and no other was sought.", "The slab is bare and stoichiometric. A learned potential (PET-OMat) chose its cut.", "The remaining notes are on the crystal's structure and ground state.", "In our tests on five chlorides and bromides, the gap in r²SCAN with a U was up to 1.5 eV too narrow. We have tested no fluoride, whose gap may be several eV too narrow.", "r²SCAN+U can choose the wrong magnetic order, or give one to a crystal that really has none."], "caution": "Some of these results are doubtful; see the notes after them.", "values": {"mean_surface_energy_J_per_m2": null, "ionisation_energy_eV": null, "electron_affinity_eV": null}, "structure": {"cell": {"a": 7.264, "b": 10.22, "c": 7.688}, "sites": [["Ag", "4a", 0, 0, 0], ["Ag", "4c", 0.25, 0.25, 0.25], ["Ni", "4d", 0.25, 0.25, 0.75], ["Ga", "4b", 0, 0, 0.5], ["F", "4e", 0, 0.25, 0.8532], ["F", "8h", 0, 0.0906, 0.2832], ["F", "16j", 0.1892, 0.114, 0.5715]], "relaxed_in": "r²SCAN+U (U = 2.4 eV on Ni)", "starting_structure": "a calculated one from the Materials Cloud three-dimensional crystals database, as copied in the data set Massive Atomic Diversity", "slab": {"atoms": 66, "thickness_A": 15.8, "surface_cell": {"a": 7.35, "b": 7.35, "gamma": 88.0}}}, "ground_state": {"method": "r²SCAN+U", "program": "dft", "energy_above_hull_meV_per_atom": 2, "magnetic_order": "antiferromagnetic"}, "notes_on_the_results": {"notes": ["As cut, the slab has an electric field inside, from a polar cut or from charge that passes between its sides, and it wasn't relaxed. Another termination of this face needn't have one. Such a field tilts a slab's levels, and makes its energy depend on its thickness. So its figures are unreliable, and none is given as a value."], "on_the_method": {"known_error": "None applies, since it gives no value."}}, "run_times": {"this_property": ["The learned potential PET-OMat, first guess at the structure, which DFT may not use (22 atoms): 10 s on 4 vCPUs (Intel Xeon).", "The learned potential PET-OMat, screening and relaxations of candidate slabs, 5 runs: from 2.3 min (at most 96 atoms, 1 face) to 6.9 min (at most 96 atoms, 11 faces) on 16 vCPUs, summing to 20 min.", "r²SCAN+U single point, 31 runs (spin-polarised): from 13 s (22 atoms, 45 k-points) to 10 min (66 atoms, 64 k-points, cell with vacuum) on 16 vCPUs, summing to 75 min.", "r²SCAN+U single point (22 atoms, 36 k-points, spin-polarised): 28 s on 4 vCPUs (AMD EPYC).", "r²SCAN+U relaxation in a fixed cell, 8 runs (spin-polarised, cell with vacuum): from 69 s (44 atoms, 9 k-points, 6 steps) to 7.8 min (132 atoms, 6 k-points, 6 steps) on 16 vCPUs (AMD EPYC), summing to 26 min.", "r²SCAN+U single point with band energies, 4 runs (spin-polarised, cell with vacuum): from 2.6 min (66 atoms, 9 k-points, bands at 20 k-points) to 9.4 min (132 atoms, 6 k-points, bands at 17 k-points) on 16 vCPUs, summing to 21 min.", "r²SCAN+U single point with band energies (22 atoms, 3×3×3 k-mesh, bands at 1 k-point, spin-polarised): 19 s on 4 vCPUs (AMD EPYC).", "HSE06 single point with band energies (22 atoms, 3×3×3 k-mesh, bands at 2 k-points, spin-polarised): 59 s on 16 vCPUs (AMD EPYC).", "HSE06 single point, 4 runs (spin-polarised, cell with vacuum): from 1.9 min (44 atoms, 4 k-points) to 12 min (66 atoms, 6 k-points) on 16 vCPUs (AMD EPYC), summing to 20 min.", "Together these used 43 vCPU-hours.", "These runs were for 7 cuts of its faces together."]}}